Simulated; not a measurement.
{"formula": "KMnBr2F", "space_group": "P4/mmm", "property": "magnetocrystalline anisotropy and orbital moments", "method": {"name": "r²SCAN with spin–orbit coupling, in the projected form, by second variation", "program": "dft", "known_error": "On insulators with first-row d³ or high-spin d⁵ ions in our tests, it missed the measured anisotropy by up to 0.35 meV per magnetic atom. On eight of those in the DFT code, second variation missed by up to 0.13 meV, which was half of that crystal's measured value, and gave the wrong sign for one with a tiny anisotropy. r²SCAN has no unique form for spins that can tilt. On 60 random magnets with small cells, in the DFT code but with older PAW data and coarser k-meshes, the spin–orbit part in its multicollinear form, which we trust less, differed from the projected form's by a median of 21%, and had the other sign for 6. In the projected form, second variation came within 10% of self-consistent runs for 56 of the 58 of those that had both."}, "notes": ["Spin–orbit coupling is added to the collinear state by second variation. In r²SCAN the spin moments within atomic spheres are Mn ±4.04 μB. This calculation leaves out the U, so its moments and gap differ from the ground state's. Without spin–orbit coupling, and on a rough k-mesh, the gap is about 3.5 eV.", "The anisotropy is for 0 K, and includes the dipolar energy. We haven't tested the orbital moments against measurements.", "The remaining notes are on the crystal's structure and ground state.", "In our tests on five chlorides and bromides, the gap in r²SCAN with a U was up to 1.5 eV too narrow. We have tested no fluoride, whose gap may be several eV too narrow.", "r²SCAN+U+rVV10 can choose the wrong magnetic order, or give one to a crystal that really has none."], "caution": "Some of these results are doubtful; see the notes after them.", "values": {"anisotropy_constant_MJ_per_m3": 0.24, "anisotropy_energy_meV_per_magnetic_atom": 0.18, "easy_axis": "c", "direction_is_clear_of_the_known_error": false, "orbital_moments_μB": {"spins along c": {"Mn": 0.011}, "spins along a": {"Mn": 0.005}}}, "structure": {"cell": {"a": 5.455, "c": 4.046}, "sites": [["K", "1a", 0, 0, 0], ["Mn", "1d", 0.5, 0.5, 0.5], ["Br", "2e", 0, 0.5, 0.5], ["F", "1c", 0.5, 0.5, 0]], "relaxed_in": "r²SCAN+U+rVV10 (U = 1.7 eV on Mn)", "starting_structure": "a calculated one from the Alexandria database"}, "ground_state": {"method": "r²SCAN+U+rVV10", "program": "dft", "energy_above_hull_meV_per_atom": 27, "magnetic_order": "antiferromagnetic"}, "notes_on_the_results": {"notes": ["In the calculated order, spins are opposed in all of the Mn–Mn pairs at 4.05 Å and in all at 5.46 Å. The real crystal's pattern can be another.", "The easy axis comes out as c. Spins at right angles to it, along a, cost 0.183 meV per magnetic atom more, so K = 0.243 MJ/m³. In our tests on insulators semilocal functionals have missed by as much as this K, so which direction is easiest is in some doubt.", "In meV per magnetic atom, the energy along a less that along c is made of +0.197 from spin–orbit coupling in second variation and −0.015 from the dipolar fields between the atoms (without a sample's shape). Half the change in each element's spin–orbit energy is K +0.000, Mn +0.123, Br +0.093, F −0.021. That splits what two elements cause together equally between them, and would add up to the first part if second order were exact.", "Orbital moments are means over a site's atoms, projected on orthogonalised (Löwdin) atomic orbitals, in second variation, and positive where parallel to the atom's spin.", "The dipolar part is summed over the spin density of the run without spin–orbit coupling. It leaves out each atom's field on itself, taking an atom to be all the points that lie nearest to it. With touching spheres as the atoms, it would be −0.044 meV per magnetic atom, in place of −0.015.", "In its projected form, r²SCAN sees the spin density only along the direction that is being tested, so a tilt of the spins away from that direction has no exchange field.", "The finest k-mesh has 360 points, with a smearing of 0.05 eV. The directions are compared by their free energies at that smearing. The PAW data and the cutoff, of 627 eV, are the defaults of the DFT code."]}, "run_times": {"this_property": ["r²SCAN single point (10 atoms, 45 k-points, spin-polarised): 15 s on 4 vCPUs (Intel Xeon).", "NumPy and SciPy, dipolar sum over the spin density: 8 s on 4 vCPUs (Intel Xeon).", "r²SCAN single point with force-theorem magnetic anisotropy, continued from the converged state (10 atoms, 45 k-points, 360-point k-mesh for the non-self-consistent bands, spin-polarised): 1.7 min on 4 vCPUs (Intel Xeon).", "Together these used 8.2 vCPU-minutes."]}}